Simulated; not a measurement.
{"formula": "Sc4RuIr2", "space_group": "R-3m", "property": "orbital make-up of the electronic states", "method": {"name": "r²SCAN, with Löwdin's projections of the states", "program": "our DFT code", "known_error": "In our tests on 61 crystals, our DFT code and VASP agreed within 0.05 eV on a centre and 1 point on a share nine times in ten, but another choice of orbitals often changes a share by 10 to 60% of itself, and typically moves a centre by 0.1 eV, or by 0.3 for an early metal's d and 0.7 for a metal's p."}, "notes": ["Our DFT code projects the states on free atoms' orbitals, made orthogonal by Löwdin's method, and our own script averages over energy, so counts and shares are approximate.", "A shell's centre is the mean energy of the middle 80% of its filled states, over all its element's atoms, and its marks are the means around their 10% and 90% points. Its count includes its share of the bonds, so a formally empty shell has one too.", "Energies are from the Fermi level, and states are counted down to −12 eV, or −17 for Sc 3d. A shell may have gaps between its marks, so its centre is a mean and needn't be a level. Weight in a distant band can pull a mark far out, and the centre too.", "Densities of states are of both spins, and are converged to about 5%, except beside narrow peaks and in dips. Those at the Fermi level are averaged over about 0.1 eV, so beside a steep edge they take in its tail.", "The rest of the states lies in shells that aren't named, such as most elements' outer s, or in no orbital, as between the atoms. Most metals' empty p shells aren't projected on, so their neighbours' counts and shares take in part of that weight.", "The d shell of Sc is wide enough to take in part of the neighbours' states, so its weight in the filled states and at the Fermi level can be too high.", "These states are calculated without spin–orbit coupling, which would split Ir 5d."], "structure": {"cell": {"a": 4.527, "c": 21.929}, "sites": [["Sc", "6c", 0, 0, 0.1259], ["Sc", "6c", 0, 0, 0.3768], ["Ru", "3a", 0, 0, 0], ["Ir", "6c", 0, 0, 0.251]], "relaxed_in": "r²SCAN", "starting_structure": "a calculated one from the Alexandria database"}, "values": {"filled_shells": {"Sc 3d": {"electrons_per_atom": 1.8, "centre_eV": -2.12, "lower_mark_eV": -3.9, "upper_mark_eV": -0.4}, "Ru 4d": {"electrons_per_atom": 7.6, "centre_eV": -1.75, "lower_mark_eV": -3.7, "upper_mark_eV": -0.7}, "Ir 5d": {"electrons_per_atom": 8.2, "centre_eV": -2.71, "lower_mark_eV": -3.6, "upper_mark_eV": -1.3}}, "states_at_the_fermi_level_per_eV_per_atom": 0.49, "mean_states_per_eV_per_atom_in_ranges_from_the_fermi_level": {"−1.5 to 0 eV": 1.01, "−0.3 to 0 eV": 0.47, "0 to 0.3 eV": 0.58, "0 to 1.5 eV": 0.44}, "shares_at_the_fermi_level_percent": {"Sc 3d": 65, "Ru 4d": 7, "Ir 5d": 5, "the rest": 23}, "states_at_the_fermi_level_per_eV_per_atom_of_its_element": {"Sc 3d": 0.56, "Ru 4d": 0.23, "Ir 5d": 0.085}}, "ground_state": {"method": "r²SCAN", "program": "our DFT code", "energy_above_hull_meV_per_atom": 40, "magnetic_order": "none"}, "notes_on_the_results": {"notes": ["Within 1.5 eV of the Fermi level the density of states, per eV and atom and averaged over about 0.1 eV, is highest (1.62) at −1.25 eV. It stays above half of that from −1.53 to −0.58 eV, which reaches beyond those 1.5 eV. Within 1.5 eV of the Fermi level it is lowest (0.19) at +1.15 eV."]}, "run_times": {"this_property": ["Our DFT code, r²SCAN single point with density of states (7 atoms, 9×9×9 k-mesh, 17×17×17 k-mesh for the density of states): 22 s on 16 vCPUs (AMD EPYC)."]}}